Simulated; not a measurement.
{"step": "Si2H6* + Br* → SiH3SiH2* + HBr*", "face": "C54-TiSi₂(111)", "about": "Part of a network of reactions for the thermal atomic layer deposition of TiSi2 on itself. The slab was cut from the crystal at rev-vdW-DF2's lattice (a = 4.805, b = 8.267, c = 8.541 Å), and is 6.9 Å thick, with its lowest 42% of atoms held and Si outermost. In rev-vdW-DF2 it had the lowest surface energy of 26 endings of 9 low-index faces that aren't polar, each in its smallest cell, at chemical potentials midway between those of the film's equilibria with its two neighbouring solids. In rev-vdW-DF2's tests of this slab with Cl, CO and an adatom, a finer k-mesh than the energies' moved an energy of adsorption by up to 0.01 eV (1.1%), a wider cell (where the site was the same) by 0.006 eV (0.5%), and more held layers by 0.04 eV (3.5%), where the percentages are of those energies' mean size. The film is taken to be this form of the crystal, though it may grow in another, or be amorphous.", "method": "Plane-wave PAW DFT in our DFT code. rev-vdW-DF2 made the structures and vibrations, from starts that learned potentials proposed, and r²SCAN+rVV10, optB88-vdW and RPBE are single points on those structures. optB88-vdW is close kin to rev-vdW-DF2, so their agreement shows little, and RPBE has no dispersion, so it binds large fragments too weakly. A star marks what is adsorbed. Each fragment is alone in its cell on a clean face, where a film that grows is crowded and rough. Energies are electronic, with no zero-point energy unless they say so. The slab is Ti24Si48, with its lowest 30 atoms held, in a cell of 1.36 nm² by 25 Å, with a dipole correction. Its k-mesh is 2×2 shifted for structures and 3×3 for energies, which are extrapolated from a Gaussian smearing of 0.2 eV. Each energy had a search for lower electronic states. rev-vdW-DF2's also tested for a magnet, and the other methods have spin only where it found one. Wavenumbers are with the slab held still, so by the reduced mass the stretch of a bond to one of its atoms is too low, by up to about half where that atom is much the lighter. Reactants and products are each at their lowest found, and apart, from runs that aren't among those timed here. For a metal complex that any cycle doses, a whole silane, H2, O2, O3 and N2O, that is only among the forms in which it lands from the gas. Atoms count as bonded within 1.22 times the sum of their covalent radii plus 0.1 Å, and hollows of different stacking aren't told apart.", "search": "The learned potential PET-MAD began 18 scans and 40 guesses with the bonds half made, and refined the lowest, which it also tried at 24 other places. Another learned potential climbed from 32 copies of the lowest tops. DFT tried 2 of the lowest paths, and a lower one may exist. Moves between sites and conformers are taken to be faster than the step. One calculator jumped between all these structures, which is the likely cause of any warning on its trajectory's energy.", "known_errors": ["Against 15 barriers of small molecules on Ru, Rh, Ir and NiAl, derived from measurements (three are those of functionals that match molecular beams, one of them RPBE), the mean absolute error was 0.41 eV (46% of the mean size) in rev-vdW-DF2, 0.50 (55%) in r²SCAN+rVV10, 0.35 (39%) in optB88-vdW and 0.16 (18%) in RPBE. On average rev-vdW-DF2 put the 7 from the gas 0.56 eV (77%) too low, the 5 splittings on the surface 0.29 eV (31%) too low and the 3 recombinations 0.28 eV (22%) too high. In rev-vdW-DF2, 29 differences between them of over 0.2 eV (0.87 on average) were 58% off, and 86% had the right sign. So rev-vdW-DF2 missed our pass mark (0.2 eV and 25%, with differences under 50% off and 85% right in sign). RPBE met it. Trends between faces are barely tested. No measured case had a halogen, a precursor or a large ligand, or was on Mo or a silicide.", "A random 162 steps were searched again on PET-MAD alone, about three times as hard and from another seed. In rev-vdW-DF2 its top was over 0.1 eV lower (about 14% of a typical barrier) in 24, and that much higher in 11. Only 10 of the lower ones were converged saddles that lead to the products, and those were at most 0.5 eV lower.", "As a test of the program alone, VASP made r²SCAN+rVV10 single points on the same structures for 1099 steps of smaller fragments without spin. Its barriers differed from our DFT code's by a mean 0.004 eV (0.6% of their mean size), and by at most 0.03."], "outcome": "The top is a saddle that was converged on DFT's forces, with a negative curvature along its mode. DFT relaxations from its two sides gave the structures before and after it. Those could stop at 0.05 eV/Å, so either may be a shelf and no true minimum.", "top_above_the_reactants_eV": {"rev-vdW-DF2": 1.05, "r²SCAN+rVV10": 1.09, "optB88-vdW": 1.06, "RPBE": 1.03, "range": "0.06 eV, 6% of their mean size (0.04 eV without RPBE)"}, "reaction_energy_eV": {"rev-vdW-DF2": 0.86, "r²SCAN+rVV10": 0.91, "optB88-vdW": 0.83, "RPBE": 0.65, "range": "0.26 eV, 32% of their mean size (0.08 eV without RPBE)", "signs": "agree"}, "rates": {"about": "By transition-state theory, at kT/h over the highest in free energy of the top and the two sides, with no tunnelling, diffusion or count of equivalent paths. Where two fragments meet, a constant is per site, and is to be multiplied by both coverages. The adsorbate's atoms vibrate harmonically on a rigid slab, with imaginary modes and those under 50 cm⁻¹ raised to that, which understates the entropy of what is loosely bound.", "°C": [200, 300, 400], "forward": {"rev-vdW-DF2_zero_point_change_to_the_top_eV": -0.08, "rev-vdW-DF2_prefactor_over_the_top_at_300_°C_per_s": "3.4e+12", "log10_rate_constant_per_s": {"rev-vdW-DF2": [2.1, 4.0, 5.3], "r²SCAN+rVV10": [1.6, 3.6, 4.9], "optB88-vdW": [2.0, 3.8, 5.2], "RPBE": [2.4, 4.2, 5.4], "range": [0.8, 0.6, 0.5], "range_without_RPBE": [0.5, 0.4, 0.4]}}, "backward": {"rev-vdW-DF2_zero_point_change_to_the_top_eV": -0.07, "rev-vdW-DF2_prefactor_over_the_top_at_300_°C_per_s": "7.8e+11", "log10_rate_constant_per_s": {"rev-vdW-DF2": [10.6, 10.8, 11.0], "r²SCAN+rVV10": [10.7, 10.9, 11.0], "optB88-vdW": [10.1, 10.5, 10.7], "RPBE": [8.6, 9.2, 9.6], "range": [2.1, 1.7, 1.4], "range_without_RPBE": [0.6, 0.4, 0.3]}}}, "in_rev-vdW-DF2": {"apart": {"Si2H6*": "Si to 1 Si and 1 Ti; H to 1 Si and 1 Ti", "Br*": "Br to 1 Si and 1 Ti", "HBr*": "no bond to the slab", "SiH3SiH2*": "Si to 1 Si and 1 Ti; H to 1 Ti"}, "along_the_path": {"before": {"eV_against_the_top_on_the_structures_mesh": -0.83, "parting_Si5–H7_Å": 1.67, "forming_H7–Br9_Å": 3.25, "bonded": "Si to 1 Si and 1 Ti; H to 1 Ti; H to 1 Si; Br to 1 Si and 1 Ti"}, "top": {"eV_against_the_top_on_the_structures_mesh": 0.0, "parting_Si5–H7_Å": 2.3, "forming_H7–Br9_Å": 1.6, "bonded": "Si to 1 Si and 1 Ti; H to 1 Ti; Br to 1 Ti"}, "after": {"eV_against_the_top_on_the_structures_mesh": -0.23, "parting_Si5–H7_Å": 4.04, "forming_H7–Br9_Å": 1.47, "bonded": "Si to 1 Si and 1 Ti; H to 1 Ti"}}, "at_the_top": {"bonds_to_the_slab_Å": {"Si5–Si(s)": [2.31], "Si5–Ti(s)": [2.85], "H6–Ti(s)": [1.93], "Br9–Ti(s)": [3.02]}, "own_bonds_Å": {"Si1–H2": 1.49, "Si1–H3": 1.49, "Si1–H4": 1.5, "Si1–Si5": 2.35, "Si5–H6": 1.62, "Si5–H8": 1.5, "H7–Br9": 1.6}, "bader_charge_e": -0.32, "bader_charges_e": {"Si1": 2.05, "H2": -0.64, "H3": -0.65, "H4": -0.64, "Si5": 1.01, "H6": -0.61, "H7": 0.08, "H8": -0.62, "Br9": -0.3}, "work_function_eV": {"clean": 4.68, "with_it": 4.53}, "d_band_centre_of_the_bonded_atoms_when_clean_eV": 1.13, "largest_move_of_a_slab_atom_Å": 0.12, "wavenumbers_cm-1": "77i 31 52 59 67 98 113 148 260 316 397 430 463 499 523 592 677 834 901 905 921 1175 1432 2104 2140 2154 2159", "structure_Å": "Si1 0.00 0.00 3.05; H2 -0.08 -0.48 4.46; H3 -1.37 0.06 2.46; H4 0.61 1.37 3.02; Si5 1.29 -1.49 1.77; H6 2.36 -0.61 0.93; H7 -0.03 -3.36 1.90; H8 2.28 -2.32 2.54; Br9 -0.81 -4.75 2.12; Ti(s) 1.84 -0.71 -0.92; Si(s) 0.21 -2.47 -0.01; Ti(s) -1.05 -4.55 -0.88"}}, "run_times": ["a search for a fragment's poses with the learned potential PET-MAD (80 atoms): 400 s on 16 vCPUs (AMD EPYC).", "a search for a step's saddles with the learned potential PET-MAD (81 atoms): 1,706 s on 16 vCPUs (AMD EPYC).", "rev-vdW-DF2 search for a saddle and its ends in our DFT code, with the learned potential PET-MAD choosing the steps, 2 runs (81 atoms): 704 to 1,527 s each on 16 vCPUs (AMD EPYC).", "rev-vdW-DF2 relaxation of a slab in our DFT code (72 atoms): 25 s on 16 vCPUs (AMD EPYC).", "rev-vdW-DF2 single point on a slab in our DFT code, with a search for lower electronic states, 3 runs (72 to 81 atoms): 14 to 272 s each on 16 vCPUs (AMD EPYC).", "r²SCAN+rVV10 single point on a slab in our DFT code, with a search for lower electronic states, 2 runs (72 to 81 atoms): 85 to 152 s each on 16 vCPUs (AMD EPYC).", "optB88-vdW single point on a slab in our DFT code, with a search for lower electronic states, 2 runs (72 to 81 atoms): 27 to 59 s each on 16 vCPUs (AMD EPYC).", "RPBE single point on a slab in our DFT code, with a search for lower electronic states, 2 runs (72 to 81 atoms): 19 to 42 s each on 16 vCPUs (AMD EPYC).", "searches for saddles and their ends with a learned potential, and not DFT (81 atoms): 16 s on one shared H100.", "rev-vdW-DF2 force constants of an adsorbate by finite differences in our DFT code, 2 runs (81 atoms): 484 to 583 s each on 16 vCPUs (AMD EPYC, Intel Xeon)."]}